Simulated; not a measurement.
{"formula": "Sr2Ag5Al5", "space_group": "Amm2", "property": "electric field gradients and quadrupole couplings", "method": {"name": "r²SCAN", "program": "dft", "known_error": "In our tests on 74 crystals, 83 quadrupole couplings of various elements lay typically 10% from the measured ones, and within 25% four times in five, though small ones can be far off."}, "notes": ["The gradients are for atoms at rest. Vzz is the tensor's principal value of largest size. A coupling is the size of eQVzz/h, for the isotope's tabulated quadrupole moment Q (Stone, IAEA, INDC(NDS)-0833, 2021). A site's number counts its element's sites in the structure's order."], "caution": "Some of these results are doubtful; see the notes after them.", "structure": {"cell": {"a": 5.433, "b": 10.657, "c": 8.776}, "sites": [["Sr", "2a", 0, 0, 0], ["Sr", "2b", 0.5, 0, 0.3621], ["Ag", "2a", 0, 0, 0.6185], ["Ag", "4d", 0, 0.1949, 0.3954], ["Ag", "4e", 0.5, 0.1863, 0.9434], ["Al", "2b", 0.5, 0, 0.7494], ["Al", "8f", 0.2503, 0.2132, 0.6676]], "relaxed_in": "r²SCAN", "starting_structure": "a guess, made by putting other elements into another crystal's structure, and relaxing or resizing it with learned potentials"}, "values": {"sites": {"Sr1": {"Vzz_1e21_V_per_m2": 3.62, "asymmetry": 0.03, "isotope": "87Sr", "quadrupole_coupling_size_MHz": 26.7, "highest_NQR_line_MHz": 4.45}, "Sr2": {"Vzz_1e21_V_per_m2": 2.8, "asymmetry": 0.75, "isotope": "87Sr", "quadrupole_coupling_size_MHz": 20.7, "highest_NQR_line_MHz": 3.29}, "Ag1": {"Vzz_1e21_V_per_m2": 6.86, "asymmetry": 0.22}, "Ag2": {"Vzz_1e21_V_per_m2": 9.1, "asymmetry": 0.46}, "Ag3": {"Vzz_1e21_V_per_m2": 5.73, "asymmetry": 0.88}, "Al1": {"Vzz_1e21_V_per_m2": 1.23, "asymmetry": 0.17, "Vzz_axis": "along a", "isotope": "27Al", "quadrupole_coupling_size_MHz": 4.38, "highest_NQR_line_MHz": 1.31}, "Al2": {"Vzz_1e21_V_per_m2": -1.02, "asymmetry": 0.39, "Vzz_axis": "at 23° to its shortest bond (to Ag)", "isotope": "27Al", "quadrupole_coupling_size_MHz": 3.62, "highest_NQR_line_MHz": 1.05}}}, "ground_state": {"method": "r²SCAN", "program": "dft", "energy_above_hull_meV_per_atom": 0, "magnetic_order": "none"}, "notes_on_the_results": {"notes": ["By Löwdin's projections, Al1's p orbital along the axis of Vzz holds 0.82 electrons, and the two across it 0.86 each on average; Al2's p orbital along the axis of Vzz holds 0.94 electrons, and the two across it 0.84 each on average. These counts move charge from anions to cations, so they compare only between sites with like neighbours, and to about 0.03 electron. In our tests an imbalance of under 0.2 electron followed the gradient poorly.", "At Sr1, Sr2, Ag1, Ag2 and Ag3, a coarser mesh of k-points may change the gradient by up to a quarter, or by 0.04 × 10²¹ V/m² where it is small.", "Where the asymmetry is near 1, Vzz's sign and axis say little.", "The remaining notes are on the crystal's structure and ground state.", "Learned potentials relaxed some other structures of this formula and put them higher, and DFT didn't calculate them, so one may still be lower."]}, "run_times": {"this_property": ["r²SCAN single point with electric field gradients, 2 runs (12 atoms): 15 s (360 k-points) and 16 s (720 k-points) on 16 vCPUs (AMD EPYC).", "r²SCAN single point (12 atoms, 360 k-points): 11 s on 16 vCPUs (AMD EPYC).", "Together these used 11 vCPU-minutes."]}}